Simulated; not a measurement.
{"formula": "Mg(NO3)2", "space_group": "Pa-3", "property": "Seebeck coefficient against doping and temperature", "of": {"carriers": "electrons"}, "method": {"name": "Boltzmann equation at a constant relaxation time, on HSE06's bands with spin–orbit coupling, as our own script fitted them to its levels and r²SCAN's", "program": "The DFT code and BoltzTraP2 26.3.1", "known_error": "In our only tests with gaps over 1 eV in r²SCAN, on three oxides and TiCoSb, whose gaps reach 2.2 eV, it fell short of all 14 measured coefficients, typically by a third."}, "notes": ["BoltzTraP2 interpolated the bands from 11 k-points that symmetry leaves distinct, and misses further points near the edges by about 3 meV.", "Each mass is that of one parabolic band with as many electrons and the same conductivity or Seebeck coefficient.", "While one sign of carrier conducts, the coefficient depends on how the relaxation time changes with energy, and not on its length. The second set of values has scattering in proportion to the density of states, which in doped crystals missed measurements by more, nearly always falling short, and sometimes had the wrong sign.", "Doping only moves the Fermi level in the static crystal's bands, which is crude at 10²¹ per cm³. Phonon drag and polarons are left out, and whether the crystal can be so doped or so heated isn't calculated.", "The remaining notes are on the crystal's structure and ground state.", "The gap in r²SCAN is typically 20 to 30% too narrow, by our tests."], "caution": "Some of these results are doubtful; see the notes after them.", "structure": {"cell": {"a": 7.552}, "sites": [["Mg", "4a", 0, 0, 0], ["N", "8c", 0.3227, 0.3227, 0.3227], ["O", "24d", 0.0617, 0.705, 0.3243]], "relaxed_in": "r²SCAN", "starting_structure": "a calculated one from the Materials Project"}, "values": {"net_doping_per_cm3": [1e+18, 1e+19, 1e+20, 1e+21], "seebeck_coefficient_microvolt_per_K": {"300 K": [-850, -652, -453, -252], "600 K": [-879, -680, -482, -282], "900 K": [-898, -700, -501, -302]}, "seebeck_coefficient_with_scattering_by_density_of_states_microvolt_per_K": {"300 K": [-883, -684, -486, -288], "600 K": [-930, -732, -533, -334], "900 K": [-941, -742, -544, -344]}, "conductivity_over_relaxation_time_1e18_per_ohm_m_s": {"300 K": [0.00089, 0.0089, 0.089, 0.85], "600 K": [0.00054, 0.0054, 0.053, 0.52], "900 K": [0.0004, 0.004, 0.04, 0.39]}, "fermi_level_above_the_conduction_band_bottom_eV": {"300 K": [-0.22, -0.16, -0.1, -0.04], "600 K": [-0.48, -0.36, -0.24, -0.12], "900 K": [-0.74, -0.56, -0.38, -0.2]}, "conductivity_mass_in_electron_masses": {"300 K": [32, 32, 32, 33], "600 K": [52, 53, 53, 55], "900 K": [71, 71, 71, 73]}, "seebeck_mass_in_electron_masses": {"300 K": [16, 16, 16, 15], "600 K": [9.9, 9.9, 9.8, 9.5], "900 K": [7.7, 7.6, 7.6, 7.4]}, "highest_power_factor_over_relaxation_time_1e10_W_per_m_K2_s": {"300 K": 5.4, "600 K": 4.1, "900 K": 3.5}, "doping_at_that_power_factor_per_cm3": {"300 K": 1e+21, "600 K": 1e+21, "900 K": 1e+21}, "seebeck_coefficient_at_that_power_factor_microvolt_per_K": {"300 K": -252, "600 K": -282, "900 K": -302}, "gap_of_these_bands_eV": 5.95}, "ground_state": {"method": "r²SCAN", "program": "dft", "energy_above_hull_meV_per_atom": 0, "magnetic_order": "none"}, "notes_on_the_results": {"notes": ["The electrons are so heavy that they may hop rather than move in bands, which the calculation assumes.", "The bands are r²SCAN's, corrected by a fit to HSE06's own levels at 14 k-points. Near the edges the fit misses a point that is left out of it by about 1 meV, on average.", "The bands have a gap of 5.95 eV, against a gap of 4.42 eV in r²SCAN with spin–orbit coupling.", "Within 0.3 eV of their bottom, the conduction bands have minima at X (one valley), at X (3 valleys), at M (one valley, 0.02 eV higher), at M (3 valleys, 0.04 eV higher) and further off at other points. Valleys with a barrier of under 15 meV between them count as one.", "The highest power factor is sought among the dopings of 10¹⁷ to 10²¹ per cm³ that give the coefficient the carriers' own sign, and leave the Fermi level within 0.5 eV of the gap. At 300, 600 and 900 K it is still rising at one of those limits.", "The remaining notes are on the crystal's structure and ground state.", "An estimate puts this formula's other structure higher. It rests on a stored DFT result in the DFT code's r²SCAN+rVV10, shifted by a fit to the scale of the DFT code's r²SCAN. Only the shift depends on a structure that a learned potential relaxed."]}, "run_times": {"this_property": ["r²SCAN+SOC single point with band energies, 3 runs (36 atoms, 3×3×3 k-mesh): from 14 s (bands at 4 k-points) to 31 s (bands at 32 k-points) on 16 vCPUs, summing to 68 s.", "Gaussian-process model of a hybrid's correction to the bands, 3 runs: 1 s each on 4 vCPUs (AMD EPYC), summing to 3 s.", "HSE06+SOC single point with band energies, 2 runs (36 atoms, 3×3×3 k-mesh, bands at 5 k-points, light settings): 1.8 to 2.6 min each on 16 vCPUs.", "BoltzTraP2, band interpolation and Boltzmann transport (36 atoms, 32 bands, 11 irreducible k-points): 6 s on 4 vCPUs (AMD EPYC).", "BoltzTraP2, band interpolation and search for valleys (36 atoms, 32 bands, 11 irreducible k-points): 2 s on 4 vCPUs (AMD EPYC).", "Together these used 89 vCPU-minutes."]}}